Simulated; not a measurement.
{"material": "amorphous SiO₂/largely crystalline HfO₂ with an oxide layer of 50% La and 50% Sm", "family": "dipole layers between amorphous silica and largely crystalline hafnia", "design": {"dopant": "La", "codopant": "Sm", "share": 50}, "added_cations_1e14_per_cm2": {"La": 3.63, "Sm": 3.63}, "method": "Learned potentials made this structure. NEP89 quenched the two films, and PET-MAD relaxed them, and then, with every mass set to 25 u, melted the middle of the stack at 5000 K, held it at 3200 K for 4.5 ps, cooled it to 1400 K in 9 ps and then to 100 K, and relaxed it. r²SCAN in our DFT code at 500 eV (PAW, Γ point, dipole correction) then relaxed it for up to 12 steps, towards 0.12 eV/Å. Atoms tagged 0 stayed where the potentials put them, and those tagged 2 moved as one body. The undoped stacks' and crystalline oxides' values were calculated beforehand in our DFT code, with the same PAW files. A threshold shift is the vacuum step of a blank, which is the same stack with a layer of HfO₂, less this stack's. The learned potential is poor for open 4f shells, so it melted Y in place of Sm, and only the DFT relaxation tells the two apart. There Sm is trivalent, with its 4f electrons held in the core, so their levels are left out of the gap.", "check_against_measurements": "This method missed its check: for six elements, differences between mean shifts were 0.32 V off, where 0.25 was allowed and predicting no change gives 0.44. That supports a large change's direction, and not its size. The other quantities are unchecked. No measured shift was compared for Sm.", "limits": "There is no silicon channel, gate metal or fixed charge, and the layer was put at the interface by hand. The potentials have no explicit long-range electrostatics. PET-MAD's energies favour large dipoles more than r²SCAN's do, so it probably exaggerates differences between layers. The slab's free faces can set its gap. The melt's height is fixed by an assumed volume for each oxide, which the added thickness mostly repeats.", "note": "This is one small glass. Its step scatters from glass to glass by 0.6 to 1.2 V, depending on the layer, so only the mean of many is a prediction. A state's shares are as our DFT code divides it among the atoms, and another division would give other shares.", "caution": "Some of these results are doubtful; see the notes after them.", "zero_of_the_shifts": "The blank only adds HfO₂ to HfO₂, which should shift nothing, yet its vacuum step lies 0.26 ± 0.05 V from that of the stack with no layer, for an unknown cause. So the zero of these shifts is unsure by about that much, and those from the blank were mostly more negative than the measured ones.", "threshold_shift_of_all_cells_V": {"mean": -0.546, "standard_error": 0.072, "cells": 128, "mean_from_the_stack_with_no_layer": -0.282}, "r2SCAN": {"vacuum_step_hafnia_less_silica_eV": -1.393, "slab_gap_eV": 4.016, "highest_filled_state_shares": {"Si": 0.02, "O": 0.94, "Hf": 0.01, "La": 0.0, "Sm": 0.03}, "lowest_empty_state_shares": {"Si": 0.0, "O": 0.4, "Hf": 0.6, "La": 0.0, "Sm": 0.0}, "threshold_shift_V": -0.003, "largest_force_left_eV_per_angstrom": 0.16, "dopants": {"La": {"effective_coordination_number": 5.13, "oxygen_bond_angstrom": 2.427, "share_of_its_oxygens_on_Si": 0.61, "share_of_its_oxygens_on_Hf": 0.39}, "Sm": {"effective_coordination_number": 5.07, "oxygen_bond_angstrom": 2.311, "share_of_its_oxygens_on_Si": 0.58, "share_of_its_oxygens_on_Hf": 0.47}}, "Si_O_Si_bridges": 39, "oxygens_on_one_Si": 18, "O_O_bonds": 0}, "structure_from_the_learned_potentials": {"cell_angstrom": [10.5, 10.5, 29.0], "elements": "Si O O Si O O O O O O O O O O Si O O O O Si O Si O Si O O O Si O O Si O Si Si O O O O O Si O O Si Si Si Si Si O O O O O O Si Si O O O Si Si Si Si O O O O O O Si Si O O O O Hf O O Hf Hf O O Hf O O O O O Hf Hf O O Hf Hf O O Hf O O O O O Hf O O O Hf Hf Hf O O Hf O O O Hf O O O O O O O O Hf O Hf Hf Hf Hf O O O O O O O O Hf Hf Hf Hf O O O La O O O Sm O O Sm O La O O La Sm O O O La Sm O", "tags": "10011111001101001000000010101101100110010001010000011001001111001111100122122122222111111222112121112121222112121222112211221121211122121222111111111111111111111111", "positions_angstrom": [[7.865, 5.302, 12.527], [6.033, 1.217, 6.196], [3.886, 8.082, 8.512], [2.093, 7.397, 12.979], [0.88, 3.294, 11.17], [9.588, 7.783, 10.56], [9.298, 3.355, 9.46], [6.572, 5.702, 11.613], [4.447, 2.524, 7.923], [1.002, 2.716, 5.159], [1.369, 7.047, 14.404], [3.336, 10.038, 20.123], [8.086, 0.843, 7.882], [1.553, 7.748, 9.659], [3.244, 1.565, 8.452], [6.092, 9.52, 7.728], [3.503, 6.641, 12.712], [9.304, 9.105, 7.931], [6.905, 5.936, 5.925], [1.547, 9.244, 5.763], [5.449, 5.414, 8.175], [9.769, 4.477, 8.392], [0.288, 3.91, 7.292], [2.596, 6.413, 5.886], [6.12, 8.589, 18.015], [10.462, 9.365, 5.484], [7.83, 9.695, 10.116], [6.982, 0.121, 6.898], [5.28, 0.623, 15.698], [4.398, 10.146, 12.807], [2.14, 1.703, 5.774], [9.178, 4.879, 11.625], [4.192, 1.658, 15.132], [4.805, 9.402, 8.699], [7.857, 9.764, 5.83], [8.293, 6.293, 13.732], [2.214, 1.291, 12.302], [8.753, 5.523, 7.702], [1.642, 5.239, 5.288], [2.354, 2.614, 11.317], [5.622, 3.816, 6.023], [9.032, 7.354, 5.867], [8.516, 5.862, 6.138], [7.171, 8.105, 16.82], [4.952, 2.414, 6.372], [9.788, 3.48, 11.042], [9.152, 8.893, 6.296], [4.192, 6.049, 5.866], [2.104, 0.169, 5.222], [2.278, 7.878, 5.181], [9.487, 4.816, 5.277], [2.796, 1.98, 9.901], [10.038, 10.421, 10.053], [5.515, 5.344, 6.539], [2.284, 7.912, 8.263], [5.225, 9.312, 10.228], [2.138, 6.531, 7.441], [2.01, 1.713, 7.41], [8.829, 10.296, 8.914], [9.21, 9.291, 11.014], [0.396, 6.843, 10.384], [7.987, 2.287, 13.105], [3.814, 0.082, 8.29], [1.738, 9.137, 7.366], [0.115, 5.54, 9.446], [6.867, 1.283, 12.644], [7.491, 3.871, 13.331], [8.67, 1.9, 14.541], [2.908, 0.016, 13.124], [0.465, 4.179, 5.702], [3.65, 2.209, 5.424], [3.384, 3.843, 11.629], [7.218, 10.114, 23.774], [1.97, 3.103, 23.792], [7.433, 8.295, 19.77], [1.97, 10.108, 23.78], [4.413, 6.6, 23.841], [2.171, 8.332, 19.639], [5.842, 3.103, 22.3], [9.657, 3.107, 23.838], [7.217, 3.11, 23.768], [0.597, 10.108, 22.308], [9.659, 6.61, 23.832], [6.609, 3.083, 16.583], [8.826, 9.383, 12.552], [8.823, 1.441, 17.969], [3.663, 1.156, 18.243], [4.978, 2.86, 17.908], [7.197, 4.848, 19.686], [1.97, 6.61, 23.79], [4.413, 3.098, 23.836], [0.599, 3.109, 22.317], [2.162, 4.854, 19.778], [8.597, 3.109, 19.912], [9.982, 4.858, 22.022], [4.725, 10.065, 18.679], [2.006, 8.356, 21.828], [0.87, 10.206, 20.03], [6.103, 10.02, 20.226], [3.329, 3.325, 19.324], [7.254, 8.357, 21.823], [9.957, 6.608, 18.463], [9.981, 8.359, 22.016], [0.851, 6.642, 20.191], [2.009, 4.86, 21.835], [8.512, 8.358, 23.405], [3.262, 1.35, 23.413], [7.532, 1.362, 19.714], [3.32, 6.441, 19.431], [7.256, 4.866, 21.819], [2.242, 1.392, 19.66], [4.413, 10.1, 23.838], [8.626, 6.645, 19.984], [9.659, 10.108, 23.831], [8.509, 1.358, 23.402], [7.253, 1.359, 21.816], [10.184, 10.184, 16.177], [6.104, 6.681, 20.123], [9.981, 1.361, 22.018], [4.726, 1.351, 22.017], [6.19, 1.098, 18.215], [5.578, 4.851, 18.328], [4.731, 4.854, 22.025], [3.262, 8.35, 23.414], [10.151, 3.531, 16.397], [4.618, 6.602, 17.794], [8.509, 4.858, 23.405], [10.178, 10.24, 18.22], [5.844, 10.104, 22.306], [0.85, 3.091, 20.15], [6.481, 6.687, 16.467], [8.63, 10.027, 19.63], [2.006, 1.363, 21.828], [4.73, 8.352, 22.023], [6.1, 3.022, 20.092], [7.219, 6.609, 23.784], [8.619, 4.887, 18.163], [0.6, 6.609, 22.313], [5.848, 6.604, 22.311], [3.265, 4.851, 23.418], [10.009, 3.169, 18.442], [3.565, 8.488, 18.072], [0.876, 1.473, 18.081], [7.53, 9.125, 15.654], [9.725, 8.255, 14.673], [0.64, 8.343, 18.258], [8.475, 8.052, 17.849], [1.022, 6.749, 11.879], [3.635, 4.456, 13.78], [4.594, 2.592, 13.894], [1.735, 3.869, 14.483], [7.334, 1.005, 16.143], [9.897, 6.479, 16.319], [0.61, 1.838, 15.248], [3.75, 2.766, 16.285], [3.456, 5.845, 16.47], [4.767, 5.74, 10.31], [1.306, 5.385, 15.958], [1.997, 9.11, 12.981], [0.839, 4.964, 18.231], [9.145, 2.312, 11.949], [7.989, 4.745, 15.801], [6.302, 9.884, 11.994], [2.825, 0.699, 14.673]]}, "structure_after_r2SCAN": {"cell_angstrom": [10.5, 10.5, 29.0], "elements": "Si O O Si O O O O O O O O O O Si O O O O Si O Si O Si O O O Si O O Si O Si Si O O O O O Si O O Si Si Si Si Si O O O O O O Si Si O O O Si Si Si Si O O O O O O Si Si O O O O Hf O O Hf Hf O O Hf O O O O O Hf Hf O O Hf Hf O O Hf O O O O O Hf O O O Hf Hf Hf O O Hf O O O Hf O O O O O O O O Hf O Hf Hf Hf Hf O O O O O O O O Hf Hf Hf Hf O O O La O O O Sm O O Sm O La O O La Sm O O O La Sm O", "tags": "10011111001101001000000010101101100110010001010000011001001111001111100122122122222111111222112121112121222112121222112211221121211122121222111111111111111111111111", "positions_angstrom": [[7.663, 5.26, 12.258], [6.033, 1.217, 6.196], [3.886, 8.082, 8.512], [2.063, 7.284, 12.797], [0.656, 3.055, 11.195], [9.624, 7.784, 10.523], [9.235, 3.287, 9.331], [6.526, 5.926, 11.334], [4.447, 2.524, 7.923], [1.002, 2.716, 5.159], [1.39, 7.058, 14.26], [3.041, 10.014, 19.551], [8.086, 0.843, 7.882], [1.588, 7.685, 9.672], [3.244, 1.565, 8.452], [6.092, 9.52, 7.728], [3.497, 6.629, 12.469], [9.304, 9.105, 7.931], [6.905, 5.936, 5.925], [1.547, 9.244, 5.763], [5.449, 5.414, 8.175], [9.769, 4.477, 8.392], [0.288, 3.91, 7.292], [2.596, 6.413, 5.886], [5.911, 8.612, 17.5], [10.462, 9.365, 5.484], [7.849, 9.672, 10.125], [6.982, 0.121, 6.898], [4.795, 0.248, 15.823], [4.239, 9.889, 12.793], [2.14, 1.703, 5.774], [9.021, 4.726, 11.51], [3.846, 1.28, 15.008], [4.805, 9.402, 8.699], [7.857, 9.764, 5.83], [8.106, 6.153, 13.522], [2.06, 1.118, 12.198], [8.753, 5.523, 7.702], [1.642, 5.239, 5.288], [2.203, 2.506, 11.303], [5.622, 3.816, 6.023], [9.032, 7.354, 5.867], [8.516, 5.862, 6.138], [6.942, 8.079, 16.314], [4.952, 2.414, 6.372], [9.596, 3.316, 10.927], [9.152, 8.893, 6.296], [4.192, 6.049, 5.866], [2.104, 0.169, 5.222], [2.278, 7.878, 5.181], [9.487, 4.816, 5.277], [2.708, 1.936, 9.878], [10.055, 10.44, 10.005], [5.515, 5.344, 6.539], [2.284, 7.912, 8.263], [5.229, 9.249, 10.224], [2.138, 6.531, 7.441], [2.01, 1.713, 7.41], [8.815, 10.294, 8.908], [9.267, 9.303, 10.966], [0.385, 6.79, 10.344], [7.702, 2.295, 12.914], [3.814, 0.082, 8.29], [1.738, 9.137, 7.366], [0.113, 5.485, 9.433], [6.79, 0.999, 13.041], [6.991, 3.814, 12.868], [8.528, 2.329, 14.316], [2.728, -0.193, 12.954], [0.465, 4.179, 5.702], [3.65, 2.209, 5.424], [3.222, 3.7, 11.663], [6.92, 10.124, 23.316], [1.672, 3.113, 23.334], [7.127, 8.337, 19.298], [1.673, 10.118, 23.322], [4.116, 6.61, 23.383], [1.945, 8.327, 19.151], [5.545, 3.113, 21.842], [9.36, 3.117, 23.38], [6.92, 3.12, 23.31], [0.3, 10.118, 21.85], [9.362, 6.62, 23.374], [6.164, 3.086, 15.988], [8.956, 9.408, 12.513], [8.569, 1.476, 17.554], [3.447, 1.257, 17.917], [4.732, 2.906, 17.526], [6.977, 4.868, 19.261], [1.672, 6.62, 23.332], [4.116, 3.108, 23.378], [0.302, 3.12, 21.859], [1.916, 4.879, 19.362], [8.335, 3.122, 19.523], [9.685, 4.868, 21.564], [4.474, 10.096, 18.051], [1.708, 8.366, 21.37], [0.568, 10.212, 19.613], [5.783, 10.019, 19.722], [3.073, 3.394, 18.887], [6.957, 8.368, 21.365], [9.714, 6.621, 18.041], [9.683, 8.369, 21.558], [0.574, 6.683, 19.746], [1.712, 4.87, 21.377], [8.215, 8.368, 22.947], [2.964, 1.361, 22.955], [7.271, 1.386, 19.286], [3.062, 6.449, 18.972], [6.958, 4.876, 21.361], [1.97, 1.375, 19.238], [4.115, 10.11, 23.38], [8.323, 6.681, 19.506], [9.361, 10.118, 23.373], [8.211, 1.368, 22.944], [6.955, 1.369, 21.358], [9.824, 10.232, 15.771], [5.799, 6.725, 19.636], [9.684, 1.371, 21.56], [4.429, 1.361, 21.558], [5.978, 1.2, 17.786], [5.41, 4.842, 17.937], [4.434, 4.864, 21.567], [2.964, 8.36, 22.956], [10.038, 3.519, 16.064], [4.463, 6.594, 17.397], [8.212, 4.868, 22.947], [9.891, 10.246, 17.82], [5.546, 10.114, 21.848], [0.596, 3.081, 19.723], [6.297, 6.621, 16.081], [8.345, 10.036, 19.199], [1.708, 1.373, 21.37], [4.432, 8.362, 21.565], [5.824, 3.031, 19.657], [6.922, 6.619, 23.326], [8.406, 4.858, 17.764], [0.303, 6.619, 21.855], [5.551, 6.614, 21.852], [2.967, 4.861, 22.96], [9.784, 3.158, 18.063], [3.348, 8.438, 17.562], [0.635, 1.437, 17.657], [7.214, 9.019, 15.052], [9.717, 8.22, 14.479], [0.404, 8.368, 17.777], [8.264, 8.113, 17.33], [0.961, 6.523, 11.816], [3.798, 4.086, 13.842], [4.417, 1.999, 13.702], [1.636, 3.701, 14.143], [7.051, 0.96, 15.636], [9.707, 6.402, 15.952], [0.427, 1.828, 14.848], [3.425, 2.625, 15.892], [3.456, 5.611, 16.074], [4.608, 5.934, 10.22], [1.201, 5.263, 15.627], [1.819, 8.959, 12.643], [0.572, 4.972, 17.879], [8.705, 2.159, 11.639], [7.87, 4.652, 15.426], [6.251, 9.529, 12.156], [2.496, 0.361, 14.542]]}, "notes_on_the_results": {"known_limit": "Where our DFT code holds a lanthanide's 4f shell in the core, it uses pslibrary's PAW files with an added f projector. That projector was set by agreement with VASP, so a repeat in VASP isn't wholly independent. "}, "run_times": ["melt and quench of 2 cells with the learned potential PET-MAD, 64 runs (164 atoms): 2,513 to 6,662 s each on 4 vCPUs (AMD EPYC, Intel Xeon).", "r²SCAN relaxation in our DFT code, 128 runs (164 atoms): 166 to 1,082 s each on 16 vCPUs (AMD EPYC, Intel Xeon).", "HSE06 single point in our DFT code, 4 runs (164 atoms): 564 to 1,004 s each on 16 vCPUs (AMD EPYC, Intel Xeon)."]}